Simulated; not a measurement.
{"formula": "Pb0.233Y0.767Te", "space_group": "Fm-3m", "property": "random alloy", "of": {"alloy": "Pb1-xYxTe", "x": 0.767}, "method": {"name": "r²SCAN+rVV10 on a special quasirandom cell of 60 atoms, at 0 K and without the entropy of mixing", "program": "The DFT code, and icet 4.0 for the arrangement", "known_error": "We have no test on such alloys, and in our tests on eight alloys of two metals, the mixing energy missed the measured or fitted one by 17 meV per atom on average, and by 48 in Cu–Au."}, "notes": ["Pb and Y differ by an odd number of valence electrons. The cell has no spin and no defect to compensate that, where a real alloy may trap or compensate its carriers.", "Neither end member was found to have moments, and the cell was calculated without spin.", "The distances are means over each shared site's 6 nearest atoms in the structure that is given, and leave out any bond that the cell has formed since.", "Our list of phases has no other structure of this formula, so none was compared."], "caution": "Some of these results are doubtful; see the notes after them.", "structure": {"cell": {"a": 6.34}, "sites": [[{"Pb": 0.233, "Y": 0.767}, "4a", 0, 0, 0], ["Te", "4b", 0.5, 0.5, 0.5]], "relaxed_in": "r²SCAN+rVV10", "starting_structure": "one between the relaxed PbTe and YTe, both begun in the structure of PbTe, which is a measured one from the Crystallography Open Database"}, "values": {"mixing_energy_meV_per_atom": -23.9, "interaction_parameter_eV_per_shared_site": -0.267, "formation_energy_eV_per_atom": -1.321, "density_g_per_cm3": 6.38, "volume_Å3_per_atom": 31.75, "volume_above_vegards_law_percent": 5.9, "mean_lengths_of_the_given_structures_bonds_Å": {"Pb–Te": 3.72, "Y–Te": 3.21}}, "ground_state": {"method": "r²SCAN+rVV10", "program": "dft", "energy_above_hull_meV_per_atom": 164}, "notes_on_the_results": {"notes": ["The cell didn't keep the structure that is given, since its atoms moved up to 2.3 Å from their sites, the atoms of one kind of site moved 0.50 Å together and it was strained by 5%, so its values are those of a distorted form.", "The cell has no gap in r²SCAN+rVV10, so HSE06 wasn't run.", "By a learned potential, YTe would distort in this structure and gain 7 meV per atom. Its energy and volume leave that out, while the alloy's cell was free to distort, so the mixing energy may be too low, and the departure from Vegard's law may be the distortion's.", "Among measured and predicted phases the hull is of Y3Te4 (C2/m), Pb and YPb2 (Cmcm), and lies 188 meV per atom below the end members in this structure, from which the mixing energy is taken.", "The mixing energy takes the end members on the cell's own k-points, and would be −23.8 meV per atom with them on their usual meshes. In our tests on small cells of metals, the k-points left errors of up to 4 meV per atom in the mixing energy.", "The structure is the supercell's average, in PbTe's symmetry, and the atoms lie up to 2.32 Å from its sites. A learned potential took the relaxation's first steps, and DFT finished it.", "The formation energy is relative to fcc Pb, hcp Y (ferromagnetic in r²SCAN+rVV10, unlike the real metal; the moments lower it by about 40 meV per atom) and trigonal Te."]}, "run_times": {"this_property": ["r²SCAN+rVV10 single point, 9 runs (2 atoms): from 5 s (5×5×5 k-mesh, spin-polarised) to 31 s (1,800 k-points) on 4 vCPUs, summing to 82 s.", "r²SCAN+rVV10 single point, 2 runs: 16 s (2 atoms, 1,800 k-points) and 3.6 min (60 atoms, 60 k-points) on 16 vCPUs (AMD EPYC).", "r²SCAN+rVV10 relaxation, 5 runs (2 atoms): from 6 s (9×9×9 k-mesh, 2 steps) to 11 s (5×5×5 k-mesh, 5 steps) on 4 vCPUs, summing to 41 s.", "r²SCAN+rVV10 relaxation (60 atoms, 3×3×3 k-mesh, 7 steps): 6.7 min on 16 vCPUs (AMD EPYC).", "r²SCAN+rVV10 single point with band energies, 3 runs (2 atoms): from 6 s (5×5×5 k-mesh, bands at 13 k-points) to 7 s (5×5×5 k-mesh, bands at 47 k-points) on 4 vCPUs, summing to 19 s.", "r²SCAN+rVV10+SOC single point with band energies, 2 runs (2 atoms, 5×5×5 k-mesh): 5 s (with a search for the band edges over many further k-points) and 10 s (bands at 9 k-points) on 4 vCPUs (Intel Xeon).", "The learned potential PET-MAD, first guess at the structure, which DFT may not use (2 atoms): 14 s on 4 vCPUs (AMD EPYC).", "The learned potential PET-MAD, relaxations of the shaken end members, with the choice of their supercell (60 atoms): 93 s on 4 vCPUs (Intel Xeon).", "icet and the learned potential PET-MAD, search for a special quasirandom structure, and its relaxation to start DFT from (60 atoms): 2.0 min on 4 vCPUs (AMD EPYC).", "Together these used 3.2 vCPU-hours.", "Of these, the runs added for a random alloy's supercell (methods run: r²SCAN+rVV10, a learned potential) used 3.2 vCPU-hours.", "A calculation may also rest on runs that weren't added for it.", "Its runs, timed or not, include those on its pure end members."]}}